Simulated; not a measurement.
{"formula": "V2Pd9Pt", "space_group": "P4/mmm", "property": "altermagnetism and spin splitting", "method": {"name": "r²SCAN", "program": "dft", "known_error": "Its classing of a given order agreed with a second analysis for all 137 antiferromagnets in our tests, so it is as sure as the calculated order and structure."}, "notes": ["The values leave out spin–orbit coupling.", "The remaining notes are on the crystal's structure and ground state.", "r²SCAN can give a metal moments that are too large, or that the real one lacks, and can choose the wrong order."], "structure": {"cell": {"a": 3.873, "c": 11.74}, "sites": [["V", "2g", 0, 0, 0.3296], ["Pd", "1c", 0.5, 0.5, 0], ["Pd", "2e", 0, 0.5, 0.5], ["Pd", "2h", 0.5, 0.5, 0.337], ["Pd", "4i", 0, 0.5, 0.1739], ["Pt", "1a", 0, 0, 0]], "relaxed_in": "r²SCAN", "starting_structure": "a calculated one from the Alexandria database"}, "values": {"is_altermagnet": false, "largest_spin_moment_within_a_sphere_μB": 1.63}, "ground_state": {"method": "r²SCAN", "program": "dft", "energy_above_hull_meV_per_atom": 40, "magnetic_order": "antiferromagnetic"}, "notes_on_the_results": {"notes": ["In the calculated order, spins are opposed in all of the V–V pairs at 3.87 Å and in all at 4.00 Å. The real crystal's pattern can be another.", "It isn't an altermagnet, since a translation takes one spin's atoms to the other's, which makes the two spins' bands the same at every k-point. None of the orders that were searched is one."]}}